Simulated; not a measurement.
{"formula": "Rb2ReF7", "space_group": "C2/c", "property": "effective masses", "method": {"name": "r²SCAN without spin–orbit coupling or phonons, as the bare bands' conductivity masses, averaged over each edge's carriers at 300 K", "program": "The DFT code and BoltzTraP2 26.3.1"}, "notes": ["A carrier's mass is the harmonic mean over directions.", "The distance to the next band is the least at one k-point, among the states within 0.1 eV of the edge.", "Spin–orbit coupling on its heavy atoms can change the masses markedly.", "The moments are held in their order, which a real crystal may have lost at 300 K. Another order, even of nearly the same energy, can halve or double a heavy mass.", "Values are capped at 50 mₑ. A heavier mass is only rough, and the interpolation's noise can make it far too light.", "Coordinates of k are in the reciprocal axes of the conventional cell.", "The remaining notes are on the crystal's structure and ground state.", "With spin–orbit coupling a gap in r²SCAN is usually too narrow, so it needn't be nearer the real one than the gap without.", "The magnetic orders were compared without spin–orbit coupling, which is strong on Re, and can change which is lowest.", "r²SCAN can choose the wrong magnetic order, or give one to a crystal that really has none."], "caution": "Some of these results are doubtful; see the notes after them.", "values": {"electron_mass_mₑ": "over 50", "electron_masses_by_direction_mₑ": {"along b": "over 50", "along a": "over 50", "normal to the ab plane": "over 50"}, "electron_density_of_states_mass_mₑ": 28, "effective_density_of_conduction_states_at_300_K_per_cm3": 3.8e+21, "conduction_bottom_at": "zone-boundary point k = (0.5, 0.5, 0)", "distance_to_the_next_conduction_band_of_its_spin_eV": 0.06, "hole_mass_mₑ": "over 50", "hole_masses_by_direction_mₑ": {"normal to the ab plane": "over 50", "along b": "over 50", "along a": "over 50"}, "hole_density_of_states_mass_mₑ": 29, "effective_density_of_valence_states_at_300_K_per_cm3": 3.9e+21, "valence_top_at": "Γ", "distance_to_the_next_valence_band_of_its_spin_eV": 0.08}, "structure": {"cell": {"a": 14.236, "b": 6.374, "c": 10.276, "beta": 134.67}, "sites": [["Rb", "8f", 0.1595, 0.1845, 0.2383], ["Re", "4e", 0, 0.7087, 0.25], ["F", "4e", 0, 0.4036, 0.25], ["F", "8f", 0.0828, 0.0414, 0.9073], ["F", "8f", 0.0937, 0.2976, 0.6753], ["F", "8f", 0.1597, 0.3833, 0.9921]], "relaxed_in": "r²SCAN", "starting_structure": "a calculated one from the Alexandria database"}, "ground_state": {"method": "r²SCAN", "program": "dft", "energy_above_hull_meV_per_atom": 17, "magnetic_order": "antiferromagnetic", "kind_of_order_is_decided_in_this_method": false}, "notes_on_the_results": {"notes": ["Electrons, whose edge lies at the zone-boundary point k = (0.5, 0.5, 0): 54 mₑ along b, 1300 along a and over 5200 normal to the ab plane, with a harmonic mean of 150. Their density-of-states mass, with all bands and valleys, is 28.2 mₑ. At the edge's own wavevector, the next band of its spin lies 0.09 eV higher. Among the states within 0.1 eV of the edge, that vertical distance falls to about 0.06 eV.", "Holes, whose edge lies at Γ: 290 mₑ normal to the ab plane, 300 along b and 2500 along a, with a harmonic mean of 420. Their density-of-states mass, with all bands and valleys, is 28.8 mₑ. At the edge's own wavevector, the next band of its spin lies 0.10 eV lower. Among the states within 0.1 eV of the edge, that vertical distance falls to about 0.08 eV.", "The gap of these bands, 2.18 eV, is well under HSE06's, 3.65, so their edges may be other states than the real ones, or have other shapes.", "The remaining notes are on the crystal's structure and ground state.", "The crystal lies 17 meV per atom above another structure of this formula, one built by analogy with a form of Rb₂TaF₇, in space group Pmmn.", "The magnetic order is undecided, since the lowest states are too close to rank with confidence.", "Without a U, the gap in r²SCAN of a compound with moments on an open d shell can be several times too narrow."], "on_the_method": {"known_error": "We have no test on magnets or on bands as narrow as its electrons' and holes', whose masses depend strongly on the functional, and whose real carriers often hop as small polarons."}}, "run_times": {"this_property": ["r²SCAN single point with band energies, 4 runs (20 atoms, 135 k-points, spin-polarised): from 32 s (bands at 40 k-points) to 3.3 min (bands at 320 k-points) on 16 vCPUs, summing to 5.8 min.", "BoltzTraP2, band interpolation and Boltzmann transport (20 atoms, 8 bands, 50 irreducible k-points): 6 s on 4 vCPUs (AMD EPYC).", "Together these used 93 vCPU-minutes."]}}